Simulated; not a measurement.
{"formula": "Sr3Bi2", "space_group": "R-3", "property": "band gap", "method": {"name": "HSE06, without phonons or spin–orbit coupling, but for the values that name the coupling", "program": "dft", "known_error": "In our tests HSE06 closed several narrow gaps, of up to 0.3 eV, and an optical one of 0.75 eV. A zero can also be false where the real crystal has a lower symmetry."}, "notes": ["The change that spin–orbit coupling makes to the gap is from HSE06 made self-consistent with it.", "A gap that the coupling opens usually lies between inverted bands.", "The remaining notes are on the crystal's structure and ground state.", "The ground state's two gaps alone don't show whether spin–orbit coupling has inverted the bands."], "caution": "The crystal's structure or ground state is in some doubt; see the notes after the results.", "structure": {"cell": {"a": 9.886, "c": 21.114}, "sites": [["Sr", "3a", 0, 0, 0], ["Sr", "6c", 0, 0, 0.1802], ["Sr", "18f", 0.0061, 0.2854, 0.4106], ["Bi", "18f", 0.0122, 0.3769, 0.58]], "relaxed_in": "r²SCAN+rVV10", "starting_structure": "a guess, made by putting other elements into another crystal's structure, and relaxing or resizing it with learned potentials"}, "values": {"band_gap_eV": 0.0, "band_gap_with_spin_orbit_eV": 0.23}, "ground_state": {"method": "r²SCAN+rVV10", "program": "dft", "energy_above_hull_meV_per_atom": 0, "band_gap_eV": 0.0, "band_gap_with_spin_orbit_eV": 0.21, "magnetic_order": "none"}, "notes_on_the_results": {"notes": ["The bands touch, cross or nearly do, so any gap is under 0.05 eV.", "The band edges aren't followed once the gap has closed, so how far the bands overlap or have crossed is unknown.", "The remaining notes are on the crystal's structure and ground state.", "The ground state's bands, in r²SCAN+rVV10, touch or overlap only slightly, and that functional can close a real gap."]}, "run_times": {"this_property": ["HSE06 single point with band energies (15 atoms, 3×3×3 k-mesh, bands at 3 k-points): 47 s on 16 vCPUs (AMD EPYC).", "HSE06+SOC single point with band energies, 4 runs (15 atoms, 3×3×3 k-mesh): from 4.5 min (bands at 3 k-points) to 15 min (bands at 15 k-points) on 16 vCPUs (AMD EPYC), summing to 38 min.", "Together these used 10 vCPU-hours."]}}